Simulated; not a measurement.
{"formula": "Ti2MnPt", "space_group": "P4/mmm", "property": "Bader charges", "method": {"name": "r²SCAN, with Bader's analysis of the density", "program": "our DFT code", "known_error": "In our tests on over 100 crystals, our DFT code's and VASP's mean charges of an element differed by 0.01 e in the median, and by about 0.3 e at most, in perchlorates, where our DFT code's match a calculation with all the electrons."}, "notes": ["A Bader charge is not an oxidation state: in a salt it's usually smaller, and in an alloy it also counts how the atoms share the space.", "Our own script averages the atoms' charges, and gives any maximum of the density on a bond between two like atoms of a non-metal or metalloid to those atoms.", "Electrons between the atoms, as in an electride, count as an atom's unless the density has a maximum there.", "The values leave out spin–orbit coupling.", "The remaining notes are on the crystal's structure and ground state.", "r²SCAN can give a metal moments that are too large, or that the real one lacks, and can choose the wrong order."], "caution": "The crystal's structure or ground state is in some doubt; see the notes after the results.", "structure": {"cell": {"a": 4.299, "c": 3.29}, "sites": [["Ti", "2e", 0, 0.5, 0.5], ["Mn", "1a", 0, 0, 0], ["Pt", "1c", 0.5, 0.5, 0]], "relaxed_in": "r²SCAN", "starting_structure": "a calculated one from the Alexandria database"}, "values": {"mean_charges_e": {"Ti": 1.28, "Mn": -0.48, "Pt": -2.08}, "mean_basin_volumes_Å3": {"Ti": 10.4, "Mn": 16.0, "Pt": 23.9}}, "ground_state": {"method": "r²SCAN", "program": "our DFT code", "energy_above_hull_meV_per_atom": 64, "magnetic_order": "ferrimagnetic"}, "notes_on_the_results": {"notes": ["The remaining notes are on the crystal's structure and ground state.", "Another structure of this formula, one from OQMD in space group P4/mmm too but with its atoms arranged differently, lies 43 meV per atom below the crystal."]}, "run_times": {"this_property": ["Our DFT code, r²SCAN single point with Bader charges (4 atoms, 3,328 k-points, spin-polarised): 2.5 min on 4 vCPUs (Intel Xeon)."]}}